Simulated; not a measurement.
{"formula": "La2Ir3Ga", "space_group": "R-3m", "property": "relaxed structure and formation energy", "method": {"name": "r²SCAN", "program": "our DFT code", "known_error": "On alloys and other crystals with few anions or none in our tests, it missed measured formation enthalpies by 0.05 eV per atom and volumes by 1.5% on average. Its competing phases and elements may have used any of our builds. Put on one zero, their energies agreed within 0.13 meV per atom in nine of ten, but about one magnetic run in fifty ended in another state."}, "notes": ["A learned potential took the relaxation's first steps, and DFT finished it. No distortion of lower symmetry was looked for, except any that an order of spins or orbitals brings, so the crystal may be unstable against one.", "The values with spin–orbit coupling rest on a further run, with no atom moved. All the others leave it out. In our tests on six compounds, our DFT code and VASP differed by 0.01 eV per atom on average in the coupling's effect on the formation energy.", "The hull is built from a list of measured and predicted phases of these elements, in the same method. Most of those were relaxed by a learned potential and then loosely by DFT, which in a few left the potential's cell as it was.", "In our tests the cohesive energies of 22 transition metals missed by 0.4 eV per atom on average, and a compound carries its elements' errors in proportion.", "The states at the Fermi level are averaged over about 0.1 eV.", "The formation energy is relative to double hcp La, fcc Ir and α-Ga.", "Our list of phases has no other structure of this formula, so none was compared."], "values": {"formation_energy_eV_per_atom": -0.803, "energy_above_hull_meV_per_atom": 16, "cohesive_energy_eV_per_atom": 6.15, "band_gap_eV": 0.0, "states_at_fermi_level_per_eV_per_atom": 0.39, "unenhanced_sommerfeld_coefficient_mJ_per_K2_per_mol_of_atoms": 0.92, "density_g_per_cm3": 13.36, "volume_Å3_per_atom": 19.15, "magnetic_order": "none", "formation_energy_with_spin_orbit_eV_per_atom": -0.786, "band_gap_with_spin_orbit_eV": 0.0, "states_at_fermi_level_with_spin_orbit_per_eV_per_atom": 0.38, "dimensions_of_bonding": 3, "is_polar": false, "nearest_neighbours_Å": {"Ir–Ga": 2.62, "La–Ir": 3.0}, "neighbours": {"La": "9 Ir (3 at 3.00 and 6 at 3.26 Å), 4 La (1 at 3.14 and 3 at 3.42 Å) and 3 Ga at 3.33 Å", "Ir": "2 Ga at 2.62 Å, 4 Ir at 2.85 Å and 6 La (2 at 3.00 and 4 at 3.26 Å) [icosahedron]", "Ga": "6 Ir at 2.62 Å and 6 La at 3.33 Å [icosahedron]"}, "lowest_mixture_of_other_formulas": [{"formula": "La2Ir2Ga", "space_group": "C2/c", "share_of_atoms": 0.417, "formation_energy_eV_per_atom": -0.852, "structure_is_from": "Alexandria"}, {"formula": "LaIr2", "space_group": "Fd-3m", "share_of_atoms": 0.375, "formation_energy_eV_per_atom": -0.781, "structure_is_from": "the Materials Project"}, {"formula": "LaIr2Ga2", "space_group": "P4/nmm", "share_of_atoms": 0.208, "formation_energy_eV_per_atom": -0.823, "structure_is_from": "OQMD"}], "energy_above_that_mixture_meV_per_atom": 16}, "structure": {"cell": {"a": 5.704, "c": 12.233}, "sites": [["La", "6c", 0, 0, 0.3715], ["Ir", "9d", 0.5, 0, 0.5], ["Ga", "3a", 0, 0, 0]], "relaxed_in": "r²SCAN", "before_relaxation": {"source": "a calculated one from the Alexandria database", "space_group": "R-3m", "cell": {"a": 5.717, "c": 12.367}, "sites": [["La", "6c", 0, 0, 0.3725], ["Ir", "9d", 0.5, 0, 0.5], ["Ga", "3a", 0, 0, 0]]}}, "notes_on_the_results": {"notes": ["The relaxed crystal is itself among the listed phases, one from Alexandria.", "No lower state came from starting with parallel spins."]}, "run_times": {"relaxation_and_ground_state": ["The learned potential PET-MAD, first guess at the structure, which DFT may not use (6 atoms): 8 s on 4 vCPUs (AMD EPYC).", "Our DFT code, r²SCAN single point, 5 runs (6 atoms): from 6 s (80 k-points, spin-polarised) to 14 s (7×7×7 k-mesh, spin-polarised, light settings) on 4 vCPUs, summing to 42 s.", "Our DFT code, r²SCAN relaxation (6 atoms, 7×7×7 k-mesh, 6 steps): 14 s on 4 vCPUs (Intel Xeon 6975P-C).", "Our DFT code, r²SCAN single point with band energies (6 atoms, 500 k-points, bands at 247 k-points): 11 s on 4 vCPUs (AMD EPYC 9R45).", "Our DFT code, r²SCAN single point with density of states (6 atoms, 175 k-points, 1,400-point k-mesh for the density of states): 7 s on 4 vCPUs (Intel Xeon 6975P-C).", "Our DFT code, r²SCAN+SOC single point with density of states (6 atoms, 175 k-points, 1,400-point k-mesh for the density of states): 39 s on 4 vCPUs (Intel Xeon 6975P-C).", "Together these used 8.1 vCPU-minutes."]}}